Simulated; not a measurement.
{"formula": "AgTeAt", "space_group": "C2/m", "property": "spin–orbit splittings at the band edges", "method": {"name": "r²SCAN with spin–orbit coupling", "program": "dft", "known_error": "In our tests on 11 semiconductors with no atom heavier than tellurium, r²SCAN's split-off energies were typically 5% under the measured ones (in Carrier and Wei, arXiv:cond-mat/0403409), while its gaps are usually too narrow, and its spin splittings have had only one test against measurement (Sakano et al., arXiv:1205.3005)."}, "notes": ["The bands, and so the gap, were made self-consistent with spin–orbit coupling, with no atom moved.", "The remaining notes are on the crystal's structure and ground state.", "Nearly all the compounds of At from which the hull is built are copies of like elements' compounds, so a missing competing phase is likelier than usual.", "Spin–orbit coupling, left out unless a result names it, is strong in At. In our r²SCAN tests it raised four astatides' formation energies by 0.2 eV per At atom, lowered KAtF₄'s by as much, and narrowed the astatides' gaps by up to 0.9 eV.", "r²SCAN+rVV10 puts Cu's and Ag's filled d levels too high, so such a compound's gap is typically 0.6 to 1.1 eV too narrow, and can close.", "With spin–orbit coupling a gap in r²SCAN+rVV10 is usually too narrow, so it needn't be nearer the real one than the gap without."], "values": {"r²SCAN_gap_without_the_coupling_eV": 0.45, "r²SCAN_gap_with_the_coupling_eV": 0.0}, "structure": {"cell": {"a": 13.084, "b": 4.278, "c": 8.233, "beta": 120.88}, "sites": [["Ag", "4i", 0.1346, 0, 0.0744], ["Te", "4i", 0.1623, 0, 0.4219], ["At", "4i", 0.4095, 0, 0.1955]], "relaxed_in": "r²SCAN+rVV10", "starting_structure": "a guess, made by putting other elements into another crystal's structure, with its cell estimated from like compounds, by learned potentials and a fit to DFT's volumes"}, "ground_state": {"method": "r²SCAN+rVV10", "program": "dft", "energy_above_hull_meV_per_atom": 25, "magnetic_order": "none"}, "notes_on_the_results": {"notes": ["With the coupling any gap is under 0.05 eV in this functional, so there are no band edges to tell of.", "HSE06 with the coupling keeps a gap, of 0.08 eV."]}, "run_times": {"this_property": ["r²SCAN single point, 2 runs (6 atoms): 15 s (48 k-points) and 24 s (200 k-points) on 4 vCPUs (Intel Xeon).", "r²SCAN single point with band energies (6 atoms, 120 k-points, bands at 180 k-points): 25 s on 16 vCPUs (Intel Xeon).", "r²SCAN single point with band energies, 5 runs (6 atoms, 120 k-points): from 17 s (bands at 10 k-points) to 28 s (bands at 20 k-points) on 4 vCPUs (Intel Xeon), summing to 2.0 min.", "r²SCAN+SOC single point with band energies (6 atoms, 80 k-points, with a search for the band edges over many further k-points): 8.8 min on 16 vCPUs (Intel Xeon).", "Together these used 2.6 vCPU-hours."]}}